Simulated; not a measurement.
{"formula": "La4Mn3Sb8", "space_group": "I-42m", "property": "Bader charges", "method": {"name": "r²SCAN+rVV10, with Bader's analysis of the density", "program": "our DFT code", "known_error": "In our tests on over 100 crystals, our DFT code's and VASP's mean charges of an element differed by 0.01 e in the median, and by about 0.3 e at most, in perchlorates, where our DFT code's match a calculation with all the electrons."}, "notes": ["Sites are numbered by element in the order of the structure's list, and are given only where an element's atoms differ by 0.05 e or more.", "A Bader charge is not an oxidation state: in a salt it's usually smaller, and in an alloy it also counts how the atoms share the space.", "Our own script averages the atoms' charges, and gives any maximum of the density on a bond between two like atoms of a non-metal or metalloid to those atoms.", "Electrons between the atoms, as in an electride, count as an atom's unless the density has a maximum there.", "The values leave out spin–orbit coupling.", "The remaining notes are on the crystal's structure and ground state.", "r²SCAN+rVV10 can give a metal moments that are too large, or that the real one lacks, and can choose the wrong order."], "caution": "The crystal's structure or ground state is in some doubt; see the notes after the results.", "values": {"mean_charges_e": {"La": 1.51, "Mn": 0.57, "Sb": -0.97}, "charges_of_unlike_sites_e": {"Mn1": 0.53, "Mn2": 0.59, "Sb1": -0.63, "Sb2": -0.64, "Sb3": -1.3}, "mean_basin_volumes_Å3": {"La": 23.5, "Mn": 16.0, "Sb": 34.4}}, "structure": {"cell": {"a": 6.215, "c": 21.615}, "sites": [["La", "8i", 0.2491, 0.2491, 0.1338], ["Mn", "2a", 0, 0, 0], ["Mn", "4c", 0, 0.5, 0], ["Sb", "4d", 0, 0.5, 0.25], ["Sb", "4e", 0, 0, 0.2502], ["Sb", "8i", 0.2495, 0.2495, 0.4243]], "relaxed_in": "r²SCAN+rVV10", "starting_structure": "a calculated one from the Alexandria database"}, "ground_state": {"method": "r²SCAN+rVV10", "program": "our DFT code", "energy_above_hull_meV_per_atom": 0, "magnetic_order": "ferrimagnetic", "kind_of_order_is_decided_in_this_method": false}, "notes_on_the_results": {"notes": ["The remaining notes are on the crystal's structure and ground state.", "The magnetic order is undecided, since the lowest states are too close to rank with confidence."]}, "run_times": {"this_property": ["Our DFT code, r²SCAN+rVV10 single point with Bader charges (15 atoms, 256 k-points, spin-polarised): 2.0 min on 16 vCPUs (Intel Xeon)."]}}